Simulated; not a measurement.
{"step": "Si2H6* → 2 SiH3*", "covered_by": "PF3*, 7 in the cell, or 4.4 a nm²", "face": "MnP-type RhSi(011)", "about": "Part of a network of reactions for the thermal atomic layer deposition of RhSi on itself. The slab was cut from the crystal at rev-vdW-DF2's lattice (a = 5.570, b = 3.107, c = 6.393 Å), and is 7.0 Å thick, with its lowest 50% of atoms held and Si outermost. In rev-vdW-DF2 it had the lowest surface energy of 38 endings of 9 low-index faces that aren't polar, each in its smallest cell, at chemical potentials midway between those of the film's equilibria with its two neighbouring solids. In rev-vdW-DF2's tests of this slab with Cl, CO and an adatom, a finer k-mesh than the energies' moved an energy of adsorption by up to 0.02 eV (1.2%), and more held layers by 0.05 eV (3.8%), where the percentages are of those energies' mean size. The film is taken to be this form of the crystal, though it may grow in another, or be amorphous.", "method": "Plane-wave PAW DFT in our DFT code. rev-vdW-DF2 made the structures and vibrations, from starts that learned potentials proposed, and r²SCAN+rVV10, optB88-vdW and RPBE are single points on those structures. optB88-vdW is close kin to rev-vdW-DF2, so their agreement shows little. RPBE has no dispersion, so it binds large fragments too weakly, to the slab and to each other. A star marks what is adsorbed. Energies are electronic, with no zero-point energy unless they say so. PET-MAD ran with D3 dispersion. The slab is Rh48Si48, with its lowest 48 atoms held, in a cell of 1.58 nm² by 27.5 Å, with a dipole correction. Its k-mesh is 2×2 shifted for structures and 2×2 shifted for energies, which are extrapolated from a Gaussian smearing of 0.2 eV. Each energy had a search for lower electronic states. rev-vdW-DF2's also tested for a magnet, and the other methods have spin only where it found one. In a bond or a structure the slab's atoms are marked (s) and the layer's (l), and z is from the slab's highest atom under the layer alone. Atoms count as bonded within 1.22 times the sum of their covalent radii plus 0.1 Å, and hollows of different stacking aren't told apart. Wavenumbers are with the slab held still, so by the reduced mass the stretch of a bond to one of its atoms is too low, by up to about half where that atom is much the lighter. The layer is held still too, so the stretch of a heavy atom's bond to one of its light atoms can be several times too low. The layer's copies are spectators, and whatever the equation names is added to them. Every structure has that same count, which stay whole on the slab but are arranged anew, and its energy is taken against the layer alone, as its own search arranged it, which needn't be the lowest way. What is added can squeeze the spectators into the rest of a small cell, which can cost more than on a wide face at this coverage. Only a metal atom that is added, bare or in a complex, may bond to spectators, and not if one of its ligands is their like. Any other bond to one counts as another species, and so as another step. Whether such a layer would form, or last at a process's temperature, isn't tested here. Each reactant and product is at its lowest found, in a cell of its own with the whole layer. But Si2H6* was sought by landing the free molecule, so a lower form may lie behind a barrier. A path may pass through such a form, and the values still count from the given one.", "the_layer_alone_in_rev-vdW-DF2": {"copies_by_their_bonds": {"P to 1 Rh": 7}}, "search": "The learned potential PET-MAD began 36 scans and 80 guesses with the bonds half made, tried tops in 96 further arrangements of the spectators, and refined the lowest.", "known_errors": ["Against 15 barriers of small molecules on Ru, Rh, Ir and NiAl, derived from measurements (three are those of functionals that match molecular beams, one of them RPBE), the mean absolute error was 0.41 eV (46% of the mean size) in rev-vdW-DF2, 0.50 (55%) in r²SCAN+rVV10, 0.35 (39%) in optB88-vdW and 0.16 (18%) in RPBE. On average rev-vdW-DF2 put the 7 from the gas 0.56 eV (77%) too low, the 5 splittings on the surface 0.29 eV (31%) too low and the 3 recombinations 0.28 eV (22%) too high. In rev-vdW-DF2, 29 differences between them of over 0.2 eV (0.87 on average) were 58% off, and 86% had the right sign. So rev-vdW-DF2 missed our pass mark (0.2 eV and 25%, with differences under 50% off and 85% right in sign). RPBE met it. Trends between faces are barely tested. No measured case had a halogen, a precursor or a large ligand, or was on Mo or a silicide.", "That check is of clean faces. Among spectators only two values were checked, water's binding among O on Ru and CO's barrier to burning among O on Rh (with 0.44 of a layer, against the measured 0.5), and the mean absolute error was 0.18 eV (20% of the mean size) in rev-vdW-DF2, 0.33 (37%) in r²SCAN+rVV10, 0.18 (21%) in optB88-vdW and 0.27 (30%) in RPBE. These are too few for a pass.", "A lower arrangement may exist. A fragment that is no step's reactant has seldom had such a start.", "Of 161 random states and tops on covered faces, a search twice as long from another seed found one lower by over 0.1 eV for 29 (18%), by 1.12 eV at most, and only a higher one for 25. It found one for 1 of the 2 that had none.", "In 14 random cases with no spin in the narrower cells, VASP's r²SCAN+rVV10 gave the saddles' heights over their two ends within 0.008 eV of this program's on average (1.0% of their mean size), and 0.04 eV at worst."], "outcome": "Its barrier is unknown, which doesn't show that the step is slow. At the top that was found, a spectator had reacted or been pushed off, or an atom of the slab had left its site. That may mean that the layer leaves it no room or reacts with it, or only that the search failed.", "reaction_energy_eV": {"covered": {"rev-vdW-DF2": -0.6, "r²SCAN+rVV10": -1.0, "optB88-vdW": -0.34, "RPBE": 0.61, "range": "1.61 eV, 253% of their mean size (0.66 eV without RPBE)", "signs": "differ, but only by RPBE's"}}, "notes": ["Si2H6* is bound differently on the clean face (Si to 2 Rh and 1 Si (×2); H to 1 Rh (×2)), so the two faces' values are of unlike states."], "doubts": ["Some of these results are doubtful; see the notes after them."], "notes_on_the_results": {"doubts": ["In rev-vdW-DF2 1 of 6 starts of Si2H6* didn't stay as they were. The lowest of those became SiH3SiH2* + H*, 0.99 eV above the given state, which may be short-lived.", "In rev-vdW-DF2 4 of 6 starts of Si2H6* on the clean face didn't stay as they were. The lowest of those became SiH3SiH2* + H*, 0.06 eV above the given state, which may be short-lived.", "In rev-vdW-DF2 1 of 5 starts of SiH3* on the clean face didn't stay as they were. The lowest of those became SiH2* + H*, 0.12 eV below the given state, which may be short-lived."]}, "run_times": ["a search for a fragment's layers with the learned potential PET-MAD (144 atoms): 4,945 s on 16 vCPUs (AMD EPYC).", "anneals by molecular dynamics, and relaxations with a learned potential, and not DFT (124 atoms): 67 s on one shared H100.", "relaxations with a learned potential, and not DFT (124 atoms): 1 s on one shared H100.", "rev-vdW-DF2 relaxation of a slab in our DFT code, 4 runs (124 atoms): 134 to 338 s each on 16 vCPUs (AMD EPYC, Intel Xeon).", "rev-vdW-DF2 single point on a slab in our DFT code, with a search for lower electronic states, 3 runs (124 to 132 atoms): 97 to 721 s each on 16 vCPUs (AMD EPYC, Intel Xeon).", "a search for a fragment's poses with the learned potential PET-MAD (104 atoms): 358 s on 16 vCPUs (AMD EPYC).", "a search for a step's saddles with the learned potential PET-MAD, 2 runs (104 to 132 atoms): 3,914 to 5,448 s each on 16 vCPUs (AMD EPYC).", "a search for a fragment's poses among spectators with the learned potential PET-MAD (132 atoms): 666 s on 16 vCPUs (Intel Xeon).", "rev-vdW-DF2 search for a saddle and its ends in our DFT code, with the learned potential PET-MAD choosing the steps (132 atoms): 3,983 s on 16 vCPUs (Intel Xeon).", "r²SCAN+rVV10 single point on a slab in our DFT code, with a search for lower electronic states, 2 runs (124 to 132 atoms): 180 to 419 s each on 16 vCPUs (AMD EPYC, Intel Xeon).", "optB88-vdW single point on a slab in our DFT code, with a search for lower electronic states, 2 runs (124 to 132 atoms): 51 to 60 s each on 16 vCPUs (AMD EPYC).", "RPBE single point on a slab in our DFT code, with a search for lower electronic states, 2 runs (124 to 132 atoms): 39 to 77 s each on 16 vCPUs (AMD EPYC, Intel Xeon).", "rev-vdW-DF2 force constants of an adsorbate by finite differences in our DFT code, 2 runs (132 atoms): 480 to 681 s each on 16 vCPUs (AMD EPYC)."]}